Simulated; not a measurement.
{"formula": "BaGd2ZnO5", "space_group": "Pnma", "property": "relaxed structure and ground state", "method": {"name": "PBE0", "program": "dft", "in_general": "The crystal is relaxed with density functional theory in a plane-wave PAW code, using PBE0, a hybrid functional with a quarter of exact exchange, with spin. DFT starts from a learned potential's guess (PET-MAD or PET-OMat) where that lies near the starting structure, and from the starting structure too where the guess goes far. A few collinear magnetic orders are tried wherever a moment survives, and the relaxation keeps the starting symmetry unless such an order lowers it. All this is at 0 K, for perfectly ordered crystals, without zero-point energy, spin–orbit coupling, a Hubbard U or long-range dispersion forces. Here r²SCAN relaxes each crystal first and searches its magnetic orders. PBE0 then relaxes it again on a coarser k-mesh, and its energy is corrected to the usual mesh by the change that r²SCAN shows between the two. In HSE06, where we tested it, that leaves an error of about 2 meV per atom in an insulator, and up to 20 in a metal. Where both functionals give a crystal no moments and a gap of over 0.15 eV, and r²SCAN shows that the coarser mesh displaces its structure, that is corrected in the same way."}, "values": {"volume_Å3_per_atom": 14.31, "density_g_per_cm3": 7.7, "formation_energy_eV_per_atom": -2.924, "band_gap_eV": 5.32, "least_direct_gap_eV": 5.32, "magnetic_order": "antiferromagnetic", "net_spin_moment_μB_per_formula_unit": 0.0, "largest_atomic_spin_moment_μB": 6.88}, "structure": {"cell": {"a": 12.468, "b": 5.763, "c": 7.169}, "sites": [["Ba", "4c", 0.0998, 0.25, 0.077], ["Gd", "4c", 0.2078, 0.25, 0.6184], ["Gd", "4c", 0.4256, 0.25, 0.8982], ["Zn", "4c", 0.3502, 0.25, 0.3087], ["O", "4c", 0.4012, 0.25, 0.5697], ["O", "8d", 0.066, 0.5047, 0.6661], ["O", "8d", 0.2249, 0.0035, 0.3543]], "relaxed_in": "PBE0", "starting_structure": "a measured one from the Crystallography Open Database", "before_relaxation": {"space_group": "Pnma", "cell": {"a": 12.497, "b": 5.776, "c": 7.16}, "sites": [["Ba", "4c", 0.0994, 0.25, 0.0758], ["Gd", "4c", 0.2075, 0.25, 0.6194], ["Gd", "4c", 0.4253, 0.25, 0.898], ["Zn", "4c", 0.351, 0.25, 0.3095], ["O", "4c", 0.3993, 0.25, 0.5745], ["O", "8d", 0.0684, 0.5058, 0.6685], ["O", "8d", 0.2219, 0.0032, 0.3558]]}}, "measured": ["Measured at an unlisted temperature: a = 12.497 Å, b = 5.776 Å and c = 7.160 Å (Nakamura et al., Journal of the Ceramic Society of Japan 126, 292, 2018; COD 1549362). The relaxed volume is 0.3% smaller. In the measured cell, the relaxed fractional coordinates put every atom within 0.05 Å of its measured place."], "notes_on_the_results": {"notes": ["Relaxed BaGd₂ZnO₅: space group Pnma, 36 atoms in the primitive cell, 14.31 Å³ per atom, 7.70 g/cm³", "Neighbours: Ba has 11 O at 2.69 to 3.32 Å and 1 Zn at 3.22 Å. Gd1 and Gd2 have 7 O at 2.32 to 2.44 Å and 1 Zn at 2.84 to 3.09 Å. Zn has 5 O (1 at 1.98, 2 at 2.03 and 2 at 2.14 Å) and 2 Gd at 2.84 and 3.09 Å [ZnO₅ square pyramid]. O1 has 1 Zn at 1.98 Å, 2 Gd at 2.37 and 2.44 Å and 3 Ba (1 at 2.69 and 2 at 2.88 Å). O2 and O3 have 1 Zn at 2.03 to 2.14 Å, 3 Gd at 2.32 to 2.40 Å and 2 Ba at 2.90 to 3.32 Å. The shortest Gd–Gd distance is 3.38 Å, Ba–Gd 3.55 Å and Ba–Ba 3.96 Å.", "Formation energy: −2.924 eV per atom, from bcc Ba (space group Im-3m), ferromagnetic hcp Gd (space group P6_3/mmc), hcp Zn (space group P6_3/mmc) and O₂ molecules.", "Magnetism: undecided, since the lowest states are too close to rank with confidence. One has a net moment of 3.5 μB per formula unit, and the results here are for another, which is antiferromagnetic, with no net moment. That doubt is from r²SCAN's search. Spins are opposed in all of the Gd1–Gd2 pairs at 3.38 Å and in none at 3.52 Å. The spins form alternating (001) layers, 1.6 to 2.0 Å apart. The pairs that O bridges at over 140° are Gd–O–Gd at 4.72 Å (164°), all parallel. The moments within atomic spheres, whose radii are about 0.4 of each atom's shortest bond and so grow with it, are Gd1 ±6.88, Gd2 ±6.88 μB. r²SCAN searched the magnetic orders from 52 collinear starts, and its best with opposed spins was then relaxed in PBE0, as were parallel spins. In PBE0 it lies 1.9 meV per Gd below them. In r²SCAN itself, the best order with opposed spins lies 3.1 meV per Gd below parallel spins.", "r²SCAN had relaxed the crystal to 14.28 Å³ per atom.", "Band gap (PBE0): 5.32 eV, direct, at Γ. On this structure r²SCAN's gap is 3.50 eV, and direct."]}, "run_times": {"this_calculation": ["The learned potential PET-OMat, first guess at the structure, which DFT may not use (36 atoms): 7 s on 4 vCPUs (AMD EPYC).", "r²SCAN single point, 14 runs (36 atoms, spin-polarised): from 27 s (8 k-points) to 74 s (16 k-points) on 4 vCPUs (AMD EPYC), summing to 11 min.", "r²SCAN single point, 47 runs (spin-polarised): from 8 s (36 atoms, 18 k-points, light settings) to 1.9 min (36 atoms, 80 k-points) on 16 vCPUs, summing to 19 min.", "r²SCAN relaxation (36 atoms, 16 k-points, spin-polarised, 5 steps): 37 s on 16 vCPUs (AMD EPYC).", "PBE0 single point, 2 runs (36 atoms, 8 k-points, spin-polarised): 75 to 76 s each on 16 vCPUs (AMD EPYC).", "PBEsol+U single point, 2 runs (36 atoms, 6 k-points, spin-polarised): 12 to 21 s each on 4 vCPUs (AMD EPYC).", "PBE0 single point, 2 runs (36 atoms, 8 k-points, spin-polarised): 4.2 to 4.6 min each on 16 vCPUs (AMD EPYC).", "PBE0 relaxation, 2 runs (36 atoms, 8 k-points, spin-polarised): 3.4 min (5 steps) and 4.2 min (4 steps) on 16 vCPUs (AMD EPYC).", "r²SCAN single point with band energies, 4 runs (36 atoms, 80 k-points, spin-polarised): from 68 s (bands at 6 k-points) to 2.1 min (bands at 58 k-points) on 16 vCPUs, summing to 6.4 min.", "PBE0 single point with band energies (36 atoms, 18 k-points, bands at 3 k-points, spin-polarised): 2.4 min on 32 vCPUs (Intel Xeon).", "Together these used 14 vCPU-hours."]}}